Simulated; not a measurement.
{"formula": "TlFeS2", "space_group": "C2/m", "property": "band gap and magnetic moments under pressure", "method": {"name": "r²SCAN, from cells of slightly less and more volume with the shape and atoms relaxed, at 0 K", "program": "dft", "known_error": "In our tests of r²SCAN on nine mostly stiff crystals without moments, the gap's dE/d ln V was on average 1.0 eV from the measured one and its dE/dP 7 meV per GPa, though a soft crystal's error per GPa can be many times that, and those tests say nothing of a magnet's slopes."}, "notes": ["The slopes leave out spin–orbit coupling, which can change them.", "The remaining notes are on the crystal's structure and ground state.", "r²SCAN can choose the wrong magnetic order, or give one to a crystal that really has none."], "caution": "Some of these results are doubtful; see the notes after them.", "values": {"gap_slope_with_pressure_meV_per_GPa": -41.0, "gap_slope_with_log_volume_eV": 0.79, "least_direct_gap_slope_with_log_volume_eV": 0.7, "log_moment_slope_with_log_volume": 0.23, "hydrostatic_bulk_modulus_GPa": 19.4}, "structure": {"cell": {"a": 11.929, "b": 5.364, "c": 6.953, "beta": 118.03}, "sites": [["Tl", "4i", 0.1777, 0, 0.6458], ["Fe", "4g", 0, 0.2498, 0], ["S", "4i", 0.166, 0, 0.0832], ["S", "4i", 0.4619, 0, 0.7215]], "relaxed_in": "r²SCAN", "starting_structure": "a measured one from the Crystallography Open Database"}, "ground_state": {"method": "r²SCAN", "program": "dft", "energy_above_hull_meV_per_atom": 0, "band_gap_eV": 1.22, "band_gap_with_spin_orbit_eV": 1.2, "magnetic_order": "antiferromagnetic"}, "notes_on_the_results": {"notes": ["With 2% less and more volume (steps of 0.02 in ln V), and the shape and atoms relaxed, in the same magnetic order, the pressure changes by +0.41 and −0.36 GPa, which is a bulk modulus of 19.4 GPa. Each 1% of volume changes a by 0.49%, b by 0.15% and c by 0.42%, and the angles too.", "The r²SCAN gap changes by −17 meV when squeezed and by +15 meV when stretched, so dE/d ln V is 0.79 eV and dE/dP is −41.0 meV per GPa.", "The least direct gap changes by −15 meV when squeezed and by +13 meV when stretched, so its dE/d ln V is 0.70 eV and its dE/dP is −36.2 meV per GPa.", "The integral of the spin density's size, which is 0.92 μB per atom, changes by −0.48% when squeezed and by +0.45% when stretched, so d ln m/d ln V is 0.23.", "Its elastic constants didn't settle whether the structure is mechanically stable, and these results are for it with its symmetry kept.", "A slope of under 1 eV in the volume is within the method's error, so even its sign is unsure.", "The remaining notes are on the crystal's structure and ground state.", "Without a U, the gap in r²SCAN of a compound with moments on an open d shell can be several times too narrow."]}, "run_times": {"this_property": ["r²SCAN relaxation in a fixed cell, 7 runs (16 atoms, 98 k-points, spin-polarised): from 11 s (1 step) to 30 s (4 steps) on 16 vCPUs (AMD EPYC), summing to 2.6 min.", "r²SCAN single point with band energies, 3 runs (16 atoms, 98 k-points, spin-polarised): from 15 s to 21 s (both of those: bands at 43 k-points) on 16 vCPUs (AMD EPYC), summing to 54 s.", "Together these used 56 vCPU-minutes."]}}